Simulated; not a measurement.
{"formula": "Fe4BiAs12", "space_group": "Im-3", "property": "relaxed structure and formation energy", "method": {"name": "r²SCAN", "program": "dft", "known_error": "On magnetic metals in our tests, it missed measured formation enthalpies by 0.08 eV per atom and volumes by 2% on average. Its competing phases and elements may have used any of our builds. Put on one zero, their energies agreed within 0.13 meV per atom in nine of ten, but about one magnetic run in fifty ended in another state."}, "notes": ["A learned potential took the relaxation's first steps, and DFT finished it. No distortion of lower symmetry was looked for, except any that an order of spins or orbitals brings, so the crystal may be unstable against one.", "The values with spin–orbit coupling rest on a further run, with no atom moved and the spins started along c. All the others leave it out.", "The hull is built from a list of measured and predicted phases of these elements, in the same method. Most of those were relaxed by a learned potential and then loosely by DFT, which in a few left the potential's cell as it was.", "In our tests the cohesive energies of 22 transition metals missed by 0.4 eV per atom on average, and a compound carries its elements' errors in proportion.", "Without spin–orbit coupling, which lowers free atoms of Tl, Pb, Bi and Po, the cohesive energy is too high.", "The states at the Fermi level are averaged over about 0.1 eV.", "Our list of phases has no other structure of this formula, so none was compared.", "r²SCAN puts the magnetic metals Cr, Fe and Co too low in energy beside many of their compounds, so one that has been made can seem unstable, most of all where that element is among its competing phases. In our tests, the formation energies of CoSb, Co₂P, Zr₂Co, HfCo₂, FeGe, FeSi and Cr₃Si lay about 0.1 to 0.2 eV per atom above measured ones, but those of Pt's alloys with Cr or Fe (CrPt₃, FePt, FePt₃ and Fe₃Pt) lay about as far below.", "r²SCAN can give a metal moments that are too large, or that the real one lacks, and can choose the wrong order."], "structure": {"cell": {"a": 8.408}, "sites": [["Fe", "8c", 0.25, 0.25, 0.25], ["Bi", "2a", 0, 0, 0], ["As", "24g", 0, 0.1502, 0.3442]], "relaxed_in": "r²SCAN", "before_relaxation": {"source": "a calculated one from the Alexandria database", "space_group": "Im-3", "cell": {"a": 8.402}, "sites": [["Fe", "8c", 0.25, 0.25, 0.25], ["Bi", "2a", 0, 0, 0], ["As", "24g", 0, 0.1541, 0.3415]]}}, "values": {"formation_energy_eV_per_atom": -0.021, "energy_above_hull_meV_per_atom": 77, "cohesive_energy_eV_per_atom": 3.28, "band_gap_eV": 0.0, "states_at_fermi_level_per_eV_per_atom": 0.27, "unenhanced_sommerfeld_coefficient_mJ_per_K2_per_mol_of_atoms": 0.63, "density_g_per_cm3": 7.44, "volume_Å3_per_atom": 17.48, "magnetic_order": "antiferromagnetic", "kind_of_order_is_decided_in_this_method": true, "net_moment_μB_per_formula_unit": 0.0, "formation_energy_with_spin_orbit_eV_per_atom": -0.025, "band_gap_with_spin_orbit_eV": 0.0, "states_at_fermi_level_with_spin_orbit_per_eV_per_atom": 0.27, "dimensions_of_bonding": 3, "is_polar": false, "nearest_neighbours_Å": {"Fe–As": 2.4, "Bi–As": 3.16}, "neighbours": {"Fe": "6 As at 2.40 Å [FeAs₆ octahedron, angles 84 to 96°]", "Bi": "12 As at 3.16 Å [distorted BiAs₁₂ icosahedron]", "As": "2 Fe at 2.40 Å, 2 As at 2.53 and 2.62 Å and 1 Bi at 3.16 Å"}, "shortest_distances_of_other_pairs_Å": {"Fe–Bi": 3.64}, "lowest_mixture_of_other_formulas": [{"formula": "FeAs2", "space_group": "Pnnm", "share_of_atoms": 0.706, "formation_energy_eV_per_atom": -0.134, "structure_is_from": "the Materials Project"}, {"formula": "As", "share_of_atoms": 0.176}, {"formula": "BiAs", "space_group": "R3m", "share_of_atoms": 0.118, "formation_energy_eV_per_atom": -0.033, "structure_is_by_analogy": true}], "energy_above_that_mixture_meV_per_atom": 77}, "notes_on_the_results": {"notes": ["Through its 6 As, Fe shares faces with 2 Bi, and corners with 6 Fe (Fe–As–Fe 122°). Through its 12 As, Bi shares faces with 8 Fe.", "The formation energy is relative to ferromagnetic bcc Fe, rhombohedral Bi and black As (not its usual form)."]}, "run_times": {"relaxation_and_ground_state": ["The learned potential PET-OMat, first guess at the structure, which DFT may not use (17 atoms): 8 s on 4 vCPUs (AMD EPYC).", "r²SCAN single point, 3 runs (17 atoms): from 21 s (6×6×6 k-mesh, light settings) to 36 s (5×5×5 k-mesh, spin-polarised, light settings) on 4 vCPUs (Intel Xeon), summing to 85 s.", "r²SCAN single point, 10 runs (spin-polarised, light settings): from 11 s (17 atoms, 6×6×6 k-mesh) to 52 s (34 atoms, 108 k-points) on 16 vCPUs (Intel Xeon), summing to 4.7 min.", "r²SCAN relaxation, 6 runs (spin-polarised): from 15 s (17 atoms, 5×5×5 k-mesh, 6 steps) to 3.1 min (34 atoms, 250 k-points, 4 steps) on 16 vCPUs (Intel Xeon), summing to 6.9 min.", "r²SCAN single point with band energies (34 atoms, 250 k-points, bands at 35 k-points, spin-polarised): 77 s on 16 vCPUs (Intel Xeon).", "r²SCAN single point with density of states (34 atoms, 32 k-points, 256-point k-mesh for the density of states, spin-polarised): 41 s on 16 vCPUs (Intel Xeon).", "r²SCAN+SOC single point with density of states (34 atoms, 32 k-points, 256-point k-mesh for the density of states): 7.2 min on 16 vCPUs (Intel Xeon).", "Together these used 5.6 vCPU-hours."]}}